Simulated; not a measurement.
{"step": "Si2H6* + F* → SiH3SiH2* + HF*", "covered_by": "F*, 21 in the cell, or 15.4 a nm²", "face": "C54-TiSi₂(111)", "about": "Part of a network of reactions for the thermal atomic layer deposition of TiSi2 on itself. The slab was cut from the crystal at rev-vdW-DF2's lattice (a = 4.805, b = 8.267, c = 8.541 Å), and is 6.9 Å thick, with its lowest 42% of atoms held and Si outermost. In rev-vdW-DF2 it had the lowest surface energy of 26 endings of 9 low-index faces that aren't polar, each in its smallest cell, at chemical potentials midway between those of the film's equilibria with its two neighbouring solids. In rev-vdW-DF2's tests of this slab with Cl, CO and an adatom, a finer k-mesh than the energies' moved an energy of adsorption by up to 0.01 eV (1.1%), a wider cell (where the site was the same) by 0.006 eV (0.5%), and more held layers by 0.04 eV (3.5%), where the percentages are of those energies' mean size. The film is taken to be this form of the crystal, though it may grow in another, or be amorphous.", "method": "Plane-wave PAW DFT in our DFT code. rev-vdW-DF2 made the structures and vibrations, from starts that learned potentials proposed, and r²SCAN+rVV10, optB88-vdW and RPBE are single points on those structures. optB88-vdW is close kin to rev-vdW-DF2, so their agreement shows little. RPBE has no dispersion, so it binds large fragments too weakly, to the slab and to each other. A star marks what is adsorbed. Energies are electronic, with no zero-point energy unless they say so. PET-MAD ran with D3 dispersion. The slab is Ti24Si48, with its lowest 30 atoms held, in a cell of 1.36 nm² by 27.5 Å, with a dipole correction. Its k-mesh is 2×2 shifted for structures and 3×3 for energies, which are extrapolated from a Gaussian smearing of 0.2 eV. Each energy had a search for lower electronic states. rev-vdW-DF2's also tested for a magnet, and the other methods have spin only where it found one. In a bond or a structure the slab's atoms are marked (s) and the layer's (l), and z is from the slab's highest atom under the layer alone. Atoms count as bonded within 1.22 times the sum of their covalent radii plus 0.1 Å, and hollows of different stacking aren't told apart. Wavenumbers are with the slab held still, so by the reduced mass the stretch of a bond to one of its atoms is too low, by up to about half where that atom is much the lighter. The layer is held still too, so the stretch of a heavy atom's bond to one of its light atoms can be several times too low. The layer's copies are spectators, and whatever the equation names is added to them. Every structure has that same count, which stay whole on the slab but are arranged anew, and its energy is taken against the layer alone, as its own search arranged it, which needn't be the lowest way. What is added can squeeze the spectators into the rest of a small cell, which can cost more than on a wide face at this coverage. Only a metal atom that is added, bare or in a complex, may bond to spectators, and not if one of its ligands is their like. Any other bond to one counts as another species, and so as another step. Whether such a layer would form, or last at a process's temperature, isn't tested here. Each reactant and product is at its lowest found, in a cell of its own with the whole layer. But Si2H6* was sought by landing the free molecule, so a lower form may lie behind a barrier. A path may pass through such a form, and the values still count from the given one.", "the_layer_alone_in_rev-vdW-DF2": {"copies_by_their_bonds": {"F to 1 Si and 1 Ti": 11, "F to 1 Si": 9, "F to 2 Ti": 1}, "it_rebuilds_the_face": "It moves atoms of the slab by up to about 1.7 Å."}, "search": "The learned potential PET-MAD began 18 scans and 40 guesses with the bonds half made, tried tops in 64 further arrangements of the spectators, and refined the lowest. DFT tried 2 of its lowest paths, and a lower one may exist. Moves between sites, of the spectators too, are taken to be faster than the step.", "known_errors": ["Against 15 barriers of small molecules on Ru, Rh, Ir and NiAl, derived from measurements (three are those of functionals that match molecular beams, one of them RPBE), the mean absolute error was 0.41 eV (46% of the mean size) in rev-vdW-DF2, 0.50 (55%) in r²SCAN+rVV10, 0.35 (39%) in optB88-vdW and 0.16 (18%) in RPBE. On average rev-vdW-DF2 put the 7 from the gas 0.56 eV (77%) too low, the 5 splittings on the surface 0.29 eV (31%) too low and the 3 recombinations 0.28 eV (22%) too high. In rev-vdW-DF2, 29 differences between them of over 0.2 eV (0.87 on average) were 58% off, and 86% had the right sign. So rev-vdW-DF2 missed our pass mark (0.2 eV and 25%, with differences under 50% off and 85% right in sign). RPBE met it. Trends between faces are barely tested. No measured case had a halogen, a precursor or a large ligand, or was on Mo or a silicide.", "That check is of clean faces. Among spectators only two values were checked, water's binding among O on Ru and CO's barrier to burning among O on Rh (with 0.44 of a layer, against the measured 0.5), and the mean absolute error was 0.18 eV (20% of the mean size) in rev-vdW-DF2, 0.33 (37%) in r²SCAN+rVV10, 0.18 (21%) in optB88-vdW and 0.27 (30%) in RPBE. These are too few for a pass.", "A lower arrangement may exist. A fragment that is no step's reactant has seldom had such a start.", "Of 161 random states and tops on covered faces, a search twice as long from another seed found one lower by over 0.1 eV for 29 (18%), by 1.12 eV at most, and only a higher one for 25. It found one for 1 of the 2 that had none.", "In 14 random cases with no spin in the narrower cells, VASP's r²SCAN+rVV10 gave the saddles' heights over their two ends within 0.008 eV of this program's on average (1.0% of their mean size), and 0.04 eV at worst."], "outcome": "The top is a saddle that was converged on DFT's forces, with a negative curvature along its mode. DFT relaxations from its two sides gave the structures before and after it. Those could stop at 0.05 eV/Å, so either may be a shelf and no true minimum.", "top_above_the_reactants_eV": {"covered": {"rev-vdW-DF2": 2.2, "r²SCAN+rVV10": 2.35, "optB88-vdW": 2.3, "RPBE": 2.84, "range": "0.64 eV, 26% of their mean size (0.15 eV without RPBE)"}, "clean": {"rev-vdW-DF2": 1.66, "r²SCAN+rVV10": 1.8, "optB88-vdW": 1.71, "RPBE": 1.7}}, "top_above_the_products_eV": {"covered": {"rev-vdW-DF2": 1.97, "r²SCAN+rVV10": 2.06, "optB88-vdW": 1.96, "RPBE": 3.25, "range": "1.29 eV, 56% of their mean size (0.10 eV without RPBE)"}, "clean": {"rev-vdW-DF2": 0.8, "r²SCAN+rVV10": 0.9, "optB88-vdW": 0.81, "RPBE": 0.97}}, "reaction_energy_eV": {"covered": {"r²SCAN+rVV10": 0.29, "optB88-vdW": 0.34, "RPBE": -0.41, "signs": "differ, but only by RPBE's"}, "clean": {"rev-vdW-DF2": 0.86, "r²SCAN+rVV10": 0.9, "optB88-vdW": 0.9, "RPBE": 0.73}}, "rise_of_the_top_from_the_clean_face_eV": {"rev-vdW-DF2": 0.64, "r²SCAN+rVV10": 0.44, "optB88-vdW": 0.47, "RPBE": 1.25, "range": "0.81 eV, 116% of their mean size (0.20 eV without RPBE)", "signs": "agree"}, "rates": {"about": "By transition-state theory, at kT/h over the highest in free energy of the top and the two sides, with no tunnelling, diffusion or count of equivalent paths. Where two fragments meet, a constant is per site, and is to be multiplied by both coverages. The adsorbate's atoms vibrate harmonically on a rigid slab, with imaginary modes and those under 50 cm⁻¹ raised to that, which understates the entropy of what is loosely bound. They leave out the layer's own vibrations and the entropy of its arrangements.", "°C": [200, 300, 400], "forward": {"rev-vdW-DF2_zero_point_change_to_the_top_eV": -0.08, "rev-vdW-DF2_prefactor_over_the_top_at_300_°C_per_s": "2.0e+11", "log10_rate_constant_per_s": {"rev-vdW-DF2": [-11.3, -7.3, -4.6], "r²SCAN+rVV10": [-12.8, -8.6, -5.6], "optB88-vdW": [-12.3, -8.2, -5.3], "RPBE": [-18.0, -12.9, -9.3], "range": [6.7, 5.6, 4.7], "range_without_RPBE": [1.5, 1.3, 1.0]}}, "backward": {"rev-vdW-DF2_zero_point_change_to_the_top_eV": -0.14, "rev-vdW-DF2_prefactor_over_the_top_at_300_°C_per_s": "2.1e+11", "log10_rate_constant_per_s": {"rev-vdW-DF2": [-8.1, -4.8, -2.4], "r²SCAN+rVV10": [-9.0, -5.5, -3.0], "optB88-vdW": [-8.1, -4.7, -2.3], "RPBE": [-21.7, -16.0, -11.9], "range": [13.6, 11.3, 9.6], "range_without_RPBE": [0.9, 0.8, 0.7]}}}, "in_rev-vdW-DF2": {"apart": {"Si2H6*": "it lies clear of the slab", "F*": "F to 1 Si and 1 Ti", "HF*": "it lies clear of the slab", "SiH3SiH2*": "Si to 1 Si"}, "along_the_path": {"before": {"eV_against_the_top_on_the_structures_mesh": -1.61, "parting_Si5–H8_Å": 1.5, "forming_H8–F9_Å": 2.6, "bonded": "F to 2 Ti"}, "top": {"eV_against_the_top_on_the_structures_mesh": 0.0, "parting_Si5–H8_Å": 1.92, "forming_H8–F9_Å": 1.15, "bonded": "F to 1 Ti"}, "after": {"eV_against_the_top_on_the_structures_mesh": -0.38, "parting_Si5–H8_Å": 3.26, "forming_H8–F9_Å": 0.98, "bonded": "Si to 1 Si; F to 1 Ti"}}, "at_the_top": {"bonds_to_the_slab_Å": {"F9–Ti(s)": [2.12]}, "own_bonds_Å": {"Si1–H2": 1.49, "Si1–H3": 1.49, "Si1–H4": 1.49, "Si1–Si5": 2.36, "Si5–H6": 1.49, "Si5–H7": 1.49, "H8–F9": 1.15}, "bader_charge_e": -0.19, "bader_charges_e": {"Si1": 2.03, "H2": -0.64, "H3": -0.63, "H4": -0.63, "Si5": 1.29, "H6": -0.61, "H7": -0.61, "H8": 0.3, "F9": -0.7}, "work_function_eV": {"the_layer_alone": 6.13, "with_it": 5.79}, "wavenumbers_cm-1": "754i 69 99 107 127 155 168 204 303 360 389 414 483 539 656 738 810 834 911 912 924 939 2140 2148 2164 2169 2216", "to_the_nearest_spectators_Å": ["H3–F(l) 2.54", "F9–F(l) 2.55", "F9–F(l) 2.57"], "structure_Å": "Si1 0.00 0.00 2.62; H2 -0.84 -1.23 2.49; H3 -0.85 1.21 2.55; H4 0.72 -0.05 3.93; Si5 1.72 -0.15 1.02; H6 2.52 -1.28 1.56; H7 2.59 1.07 0.96; H8 0.70 -1.02 -0.36; F9 -0.03 -1.74 -0.88; Ti(s) -0.03 -1.51 -2.99; F(l) -1.25 3.48 1.47; F(l) -2.41 -1.89 0.00; F(l) 2.04 -3.17 -0.34"}}, "notes": ["Si2H6* is bound differently on the clean face (Si to 1 Si and 1 Ti; H to 1 Si and 1 Ti), so the two faces' values are of unlike states.", "The two faces' tops are bound in unlike ways, so their difference includes a change of path."], "doubts": ["Some of these results are doubtful; see the notes after them."], "notes_on_the_results": {"doubts": ["Si2H6*, with the layer, moves an atom of the slab by about 1.93 Å, so it doesn't simply lie on the face as that was cut.", "On PET-MAD 14 of 112 starts of Si2H6* broke up, so it may split where it reaches the slab, as most of those starts put it in a ready hole in the layer. Its state is only the lowest that stayed whole.", "In rev-vdW-DF2 2 of 5 starts of Si2H6* on the clean face didn't stay as they were. The lowest of those became SiH3SiH2* + H*, 0.02 eV below the given state, which may be short-lived.", "F*, with the layer, moves an atom of the slab by about 2.1 Å, so it doesn't simply lie on the face as that was cut.", "In rev-vdW-DF2 2 of 5 starts of F* didn't stay as they were. The lowest of those moved an atom of the surface by 4.4 Å, 0.83 eV below the given state, which may be short-lived.", "HF*, with the layer, moves an atom of the slab by about 1.81 Å, so it doesn't simply lie on the face as that was cut.", "SiH3SiH2*, with the layer, moves an atom of the slab by about 2.25 Å, so it doesn't simply lie on the face as that was cut.", "The top, with the layer, moves an atom of the slab by about 1.9 Å, so it doesn't simply lie on the face as that was cut."]}, "run_times": ["a search for a fragment's layers with the learned potential PET-MAD (102 atoms): 4,499 s on 16 vCPUs (AMD EPYC).", "anneals by molecular dynamics, and relaxations with a learned potential, and not DFT (93 atoms): 82 s on one shared H100.", "relaxations with a learned potential, and not DFT (93 atoms): 4 s on one shared H100.", "rev-vdW-DF2 relaxation of a slab in our DFT code, 5 runs (93 atoms): 66 to 117 s each on 16 vCPUs (AMD EPYC).", "rev-vdW-DF2 single point on a slab in our DFT code, with a search for lower electronic states, 6 runs (93 to 102 atoms): 32 to 268 s each on 16 vCPUs (AMD EPYC, Intel Xeon).", "a search for a fragment's poses with the learned potential PET-MAD (80 atoms): 400 s on 16 vCPUs (AMD EPYC).", "a search for a step's saddles with the learned potential PET-MAD, 2 runs (81 to 102 atoms): 1,540 to 2,343 s each on 16 vCPUs (AMD EPYC, Intel Xeon).", "a search for a fragment's poses among spectators with the learned potential PET-MAD (101 atoms): 1,626 s on 16 vCPUs (Intel Xeon).", "rev-vdW-DF2 search for a saddle and its ends in our DFT code, with the learned potential PET-MAD choosing the steps (102 atoms): 866 s on 16 vCPUs (AMD EPYC).", "r²SCAN+rVV10 single point on a slab in our DFT code, with a search for lower electronic states, 3 runs (93 to 102 atoms): 160 to 331 s each on 16 vCPUs (AMD EPYC, Intel Xeon).", "optB88-vdW single point on a slab in our DFT code, with a search for lower electronic states, 3 runs (93 to 102 atoms): 46 to 54 s each on 16 vCPUs (AMD EPYC).", "RPBE single point on a slab in our DFT code, with a search for lower electronic states, 3 runs (93 to 102 atoms): 40 to 86 s each on 16 vCPUs (AMD EPYC, Intel Xeon).", "rev-vdW-DF2 force constants of an adsorbate by finite differences in our DFT code, 2 runs (102 atoms): 351 to 433 s each on 16 vCPUs (AMD EPYC, Intel Xeon)."]}